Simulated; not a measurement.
{"formula": "La2MgPt6B", "space_group": "R-3m", "property": "orbital make-up of the electronic states", "method": {"name": "r²SCAN, with Löwdin's projections of the states", "program": "our DFT code", "known_error": "In our tests on 61 crystals, our DFT code and VASP agreed within 0.05 eV on a centre and 1 point on a share nine times in ten, but another choice of orbitals often changes a share by 10 to 60% of itself, and typically moves a centre by 0.1 eV, or by 0.3 for an early metal's d and 0.7 for a metal's p."}, "notes": ["Our DFT code projects the states on free atoms' orbitals, made orthogonal by Löwdin's method, and our own script averages over energy, so counts and shares are approximate.", "A shell's centre is the mean energy of the middle 80% of its filled states, over all its element's atoms, and its marks are the means around their 10% and 90% points. Its count includes its share of the bonds, so a formally empty shell has one too.", "Energies are from the Fermi level, and states are counted down to −12 eV, or −17 for La 5d and B 2p. A shell may have gaps between its marks, so its centre is a mean and needn't be a level. Weight in a distant band can pull a mark far out, and the centre too.", "Densities of states are of both spins, and are converged to about 5%, except beside narrow peaks and in dips. Those at the Fermi level are averaged over about 0.1 eV, so beside a steep edge they take in its tail.", "The rest of the states lies in shells that aren't named, such as most elements' outer s, or in no orbital, as between the atoms. Most metals' empty p shells aren't projected on, so their neighbours' counts and shares take in part of that weight.", "The d shell of La is wide enough to take in part of the neighbours' states, so its weight in the filled states and at the Fermi level can be too high.", "The f shell of La is empty in the free atom, so its count is mixed in from other states, and its weight in the filled states and at the Fermi level depends much on the projection.", "These states are calculated without spin–orbit coupling, which would split Pt 5d."], "values": {"filled_shells": {"La 5d": {"electrons_per_atom": 2.1, "centre_eV": -3.14, "lower_mark_eV": -5.4, "upper_mark_eV": -0.8}, "La 4f": {"electrons_per_atom": 0.2, "centre_eV": -2.54, "lower_mark_eV": -4.6, "upper_mark_eV": -0.7}, "Pt 5d": {"electrons_per_atom": 9.0, "centre_eV": -3.41, "lower_mark_eV": -5.6, "upper_mark_eV": -1.7}, "B 2p": {"electrons_per_atom": 2.7, "centre_eV": -5.34, "lower_mark_eV": -7.4, "upper_mark_eV": -0.9}}, "states_at_the_fermi_level_per_eV_per_atom": 0.29, "mean_states_per_eV_per_atom_in_ranges_from_the_fermi_level": {"−1.5 to 0 eV": 0.33, "−0.3 to 0 eV": 0.24, "0 to 0.3 eV": 0.3, "0 to 1.5 eV": 0.44}, "shares_at_the_fermi_level_percent": {"La 5d": 26, "Pt 5d": 25, "B 2p": 9, "La 4f": 3, "the rest": 38}, "states_at_the_fermi_level_per_eV_per_atom_of_its_element": {"La 5d": 0.37, "La 4f": 0.038, "Pt 5d": 0.12, "B 2p": 0.25}}, "structure": {"cell": {"a": 5.73, "c": 19.931}, "sites": [["La", "6c", 0, 0, 0.2816], ["Mg", "3a", 0, 0, 0], ["Pt", "18h", 0.1598, 0.8402, 0.1053], ["B", "3b", 0, 0, 0.5]], "relaxed_in": "r²SCAN", "starting_structure": "a calculated one from the Alexandria database"}, "ground_state": {"method": "r²SCAN", "program": "our DFT code", "energy_above_hull_meV_per_atom": 76, "magnetic_order": "none"}, "notes_on_the_results": {"notes": ["Within 1.5 eV of the Fermi level the density of states, per eV and atom and averaged over about 0.1 eV, is highest (0.81) at +1.10 eV. Within 1.5 eV of the Fermi level it is lowest (0.17) at +0.35 eV."]}, "run_times": {"this_property": ["Our DFT code, r²SCAN single point with density of states (10 atoms, 8×8×8 k-mesh, 14×14×14 k-mesh for the density of states): 28 s on 16 vCPUs (AMD EPYC)."]}}